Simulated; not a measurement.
{"series": "cyclo[CH2CH2CH2CH2CH2CH]*, on the clean faces of conductors", "what_changes": "the face", "about": "These values are gathered from the members' own records, and the series may have further members that aren't given here. A pair of members is compared in the methods that have both. The methods disagree on it if two put it in opposite orders, each by more than any stated margin, and it's otherwise too close to tell if one is within that margin. Signs are counted likewise. A percentage is null where the mean size is within the margin. Agreement between methods doesn't show that they're right.", "quantities": [{"quantity": "the energy of 6 CH4(g) → cyclo[CH2CH2CH2CH2CH2CH]* + 6.5 H2(g), in eV", "methods_and_checks": ["Plane-wave PAW DFT. rev-vdW-DF2 made the structures and vibrations, from starts that learned potentials proposed, and r²SCAN+rVV10, optB88-vdW and RPBE are single points on those structures. optB88-vdW is close kin to rev-vdW-DF2, so their agreement shows little, and RPBE has no dispersion, so it binds large fragments too weakly. A star marks what is adsorbed. Each fragment is alone in its cell on a clean face, where a film that grows is crowded and rough. Energies are electronic, with no zero-point energy unless they say so. Against 9 binding energies of H, O and small molecules on Ru, Rh and Ir, derived from measurements, the mean absolute error was 0.33 eV (29% of the mean size) in rev-vdW-DF2, 0.49 (43%) in r²SCAN+rVV10, 0.33 (29%) in optB88-vdW and 0.29 (25%) in RPBE. In rev-vdW-DF2, all of them were too strong. RPBE's error is mostly that of NH₃ and two alkanes, which it binds too weakly or not at all. In rev-vdW-DF2, 7 differences between them of over 0.2 eV (0.61 on average) were 25% off, and 100% had the right sign. So rev-vdW-DF2 missed our pass mark (0.2 eV and 25%, with differences under 50% off and 85% right in sign). Trends between faces are barely tested. No measured case had a halogen, a precursor or a large ligand, or was on Mo or a compound."], "members": [{"member": "Al₃Ti(110)", "rev-vdW-DF2": 4.1, "r²SCAN+rVV10": 4.75, "optB88-vdW": 4.02, "RPBE": 5.81}, {"member": "C49-TiSi₂(021)", "rev-vdW-DF2": 3.38, "r²SCAN+rVV10": 3.87, "optB88-vdW": 3.36, "RPBE": 5.39}, {"member": "C54-TiSi₂(111)", "rev-vdW-DF2": 3.73, "r²SCAN+rVV10": 4.26, "optB88-vdW": 3.71, "RPBE": 5.5}, {"member": "C54-TiSi₂(131)", "rev-vdW-DF2": 3.47, "r²SCAN+rVV10": 3.97, "optB88-vdW": 3.44, "RPBE": 5.33}, {"member": "Co(0001)", "rev-vdW-DF2": 4.03, "r²SCAN+rVV10": 4.47, "optB88-vdW": 4.03, "RPBE": 6.26}, {"member": "CsCl-type RuSi(110)", "rev-vdW-DF2": 4.01, "r²SCAN+rVV10": 4.54, "optB88-vdW": 3.88, "RPBE": 6.09}, {"member": "Ir(100)", "rev-vdW-DF2": 3.39, "r²SCAN+rVV10": 3.73, "optB88-vdW": 3.38, "RPBE": 5.62}, {"member": "Ir(111)", "rev-vdW-DF2": 3.49, "r²SCAN+rVV10": 3.82, "optB88-vdW": 3.47, "RPBE": 5.8}, {"member": "Ir(211)", "rev-vdW-DF2": 3.11, "r²SCAN+rVV10": 3.4, "optB88-vdW": 3.11, "RPBE": 5.08}, {"member": "Mo(110)", "rev-vdW-DF2": 3.54, "r²SCAN+rVV10": 3.97, "optB88-vdW": 3.54, "RPBE": 5.52}, {"member": "Mo(111)", "rev-vdW-DF2": 3.48, "r²SCAN+rVV10": 3.8, "optB88-vdW": 3.48, "RPBE": 5.51}, {"member": "Mo(321)", "rev-vdW-DF2": 3.12, "r²SCAN+rVV10": 3.47, "optB88-vdW": 3.13, "RPBE": 4.94}, {"member": "Mo₃Si(110)", "rev-vdW-DF2": 3.58, "r²SCAN+rVV10": 4.12, "optB88-vdW": 3.53, "RPBE": 5.55}, {"member": "Mo₅Si₃(110)", "rev-vdW-DF2": 3.68, "r²SCAN+rVV10": 4.2, "optB88-vdW": 3.63, "RPBE": 5.3}, {"member": "Ni(111)", "rev-vdW-DF2": 4.0, "r²SCAN+rVV10": 4.49, "optB88-vdW": 3.92, "RPBE": 6.16}, {"member": "Pt(111)", "rev-vdW-DF2": 3.41, "r²SCAN+rVV10": 3.73, "optB88-vdW": 3.35, "RPBE": 5.62}, {"member": "Rh(100)", "rev-vdW-DF2": 3.54, "r²SCAN+rVV10": 3.87, "optB88-vdW": 3.51, "RPBE": 5.79}, {"member": "Rh(111)", "rev-vdW-DF2": 3.64, "r²SCAN+rVV10": 3.97, "optB88-vdW": 3.59, "RPBE": 5.9}, {"member": "Rh(211)", "rev-vdW-DF2": 3.41, "r²SCAN+rVV10": 3.73, "optB88-vdW": 3.38, "RPBE": 5.45}, {"member": "Ru(0001)", "rev-vdW-DF2": 3.6, "r²SCAN+rVV10": 3.93, "optB88-vdW": 3.64, "RPBE": 5.89}, {"member": "Ru(10-11)", "rev-vdW-DF2": 3.42, "r²SCAN+rVV10": 3.72, "optB88-vdW": 3.47, "RPBE": 5.8}, {"member": "Ru(10-15)", "rev-vdW-DF2": 3.28, "r²SCAN+rVV10": 3.6, "optB88-vdW": 3.33, "RPBE": 5.49}, {"member": "RuAl(100)", "rev-vdW-DF2": 3.67, "r²SCAN+rVV10": 4.33, "optB88-vdW": 3.58, "RPBE": 5.26}, {"member": "RuAl(110)", "rev-vdW-DF2": 3.82, "r²SCAN+rVV10": 4.2, "optB88-vdW": 3.92, "RPBE": 6.0}, {"member": "TiN(100)", "rev-vdW-DF2": 4.17, "r²SCAN+rVV10": 4.51, "optB88-vdW": 4.03, "RPBE": 5.94}, {"member": "Ti₅Si₃(0001)", "note": "It has no spin in r²SCAN+rVV10, which would make the slab a stronger magnet. Its energy includes rev-vdW-DF2's change with spin less the clean slab's, of -0.03 eV. It had the program's warning on its electronic state: unconfirmed state.", "rev-vdW-DF2": 2.72, "r²SCAN+rVV10": 3.17, "optB88-vdW": 2.79, "RPBE": 4.92}, {"member": "W(110)", "rev-vdW-DF2": 3.5, "r²SCAN+rVV10": 3.89, "optB88-vdW": 3.53, "RPBE": 5.49}, {"member": "hexagonal MoSi₂(10-11)", "rev-vdW-DF2": 3.51, "r²SCAN+rVV10": 3.99, "optB88-vdW": 3.46, "RPBE": 5.36}, {"member": "tetragonal MoSi₂(110)", "rev-vdW-DF2": 3.78, "r²SCAN+rVV10": 4.39, "optB88-vdW": 3.68, "RPBE": 5.82}, {"member": "tetragonal MoSi₂(112)", "rev-vdW-DF2": 3.13, "r²SCAN+rVV10": 3.62, "optB88-vdW": 3.06, "RPBE": 4.92}, {"member": "tetragonal WSi₂(112)", "rev-vdW-DF2": 3.07, "r²SCAN+rVV10": 3.54, "optB88-vdW": 3.0, "RPBE": 4.87}, {"member": "β-Mo₂N(001)", "rev-vdW-DF2": 3.48, "r²SCAN+rVV10": 3.85, "optB88-vdW": 3.4, "RPBE": 5.74}, {"member": "γ-TiAl(110)", "rev-vdW-DF2": 4.21, "r²SCAN+rVV10": 4.84, "optB88-vdW": 4.12, "RPBE": 5.71}], "agreement": {"margin": 0.05, "all methods but RPBE": {"on_each_member's_sign": {"agree": 33, "disagree": 0}, "on_each_pair's_order": {"agree": 426, "disagree": 19, "too_close_to_tell": 83}}, "all methods": {"on_each_member's_sign": {"agree": 33, "disagree": 0}, "on_each_pair's_order": {"agree": 324, "disagree": 128, "too_close_to_tell": 76}}, "r²SCAN+rVV10 against rev-vdW-DF2": {"on_each_member's_sign": {"agree": 33, "disagree": 0}, "on_each_pair's_order": {"agree": 451, "disagree": 8, "too_close_to_tell": 69}, "mean_difference": 0.432, "mean_absolute_difference_as_percent_of_the_mean_size": 12.1, "mean_absolute_difference_in_changes_between_members_as_percent_of_their_mean_size": 33.0}, "optB88-vdW against rev-vdW-DF2": {"on_each_member's_sign": {"agree": 33, "disagree": 0}, "on_each_pair's_order": {"agree": 447, "disagree": 2, "too_close_to_tell": 79}, "mean_difference": -0.0303, "mean_absolute_difference_as_percent_of_the_mean_size": 1.4, "mean_absolute_difference_in_changes_between_members_as_percent_of_their_mean_size": 17.0}, "RPBE against rev-vdW-DF2": {"on_each_member's_sign": {"agree": 33, "disagree": 0}, "on_each_pair's_order": {"agree": 355, "disagree": 89, "too_close_to_tell": 84}, "mean_difference": 2.01, "mean_absolute_difference_as_percent_of_the_mean_size": 56.5, "mean_absolute_difference_in_changes_between_members_as_percent_of_their_mean_size": 70.7}}}]}